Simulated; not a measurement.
{"material": "amorphous Ta₀.₆Zr₀.₄O₂.₃ on GaN", "family": "amorphous insulators on GaN and silicon carbide", "design": {"channel": "GaN", "host": "Ta", "guest": "Zr", "share": 0.4, "nitrogen": 0}, "what": "one periodic stack of amorphous Ta₀.₆Zr₀.₄O₂.₃ and GaN(0001), with two interfaces", "formula": "Ga120Ta18Zr12H18N120O78", "method": "Quenched from the melt with the learned potential PET-MAD, and partly relaxed in r²SCAN with the channel's inner planes held. The barriers use this stack's line-up, HSE06 edges for the channel, and dielectric-dependent PBE0 edges for the vibrating glass. The channel is two mirrored halves, whose backs are capped with hydrogen and face each other across a gap.", "check_against_measurements": {"summary": "Barriers for holes were compared with 18 photoemission values from three groups, mostly of simple oxides on GaN. A change of insulator within one group's values was 0.63 eV off, against 1.03 eV for predicting no change, but among the metal oxides alone it was hardly better than predicting no change. Barriers for electrons failed the same check (1.6 eV off, no better than no change), and oxynitrides, the interface's own dipole and the other properties are unchecked.", "properties": {"barrier for holes": {"bar": "missed, with an error in a change of 0.63 eV, where 0.5 was allowed and predicting no change gives 1.03", "least_change_taken_as_resolved": "0.65 eV"}}, "failed": {"barrier for electrons": "an error in a change of 1.63 eV, against a bar of 0.50 and 1.60 for predicting no change"}}, "known_limit": "Against 12 measured cases on GaN and SiC, ten of this method's conduction edges were within about 0.8 eV, as often high as low. MgO's was about 3 eV too low, and that of an oxide of Al and Ti 1.5 eV too high. So a change in the barrier for electrons between insulators was no better than predicting none.", "caveats": ["By our own rule, a cell is partly crystallised if its cations' strongest Bragg peak is over half a perfect crystal's. Glassy ones have 0.15 to 0.4 of it, and some lie between.", "The hybrid's gaps of these glasses can miss those of real films by about 2 eV either way. Silica's is 9.9 eV against a measured 8.9 (Afanas'ev and Stesmans, 2000), and MgO's barriers on GaN are 2.3 eV for holes and 0.1 for electrons, against a measured 1.2 and 2.8 (Supardan and colleagues, 2019)."], "against_photoemission": "This very pair wasn't compared. In the check's Ta₂O₅ on GaN, the insulator's conduction edge over the channel's valence edge is 0.78 eV above one group's measured value, and the barrier for holes is 0.44 eV above one group's measured value. This design may miss by another amount.", "quench_ps": 13.8, "partly_crystallised": false, "strongest_bragg_peak_of_the_cations": 0.247, "barriers_ev": {"electrons": 1.33, "holes": 1.002}, "r2scan_gap_at_one_k_point_ev": 2.363, "largest_force_left_ev_angstrom": 0.068, "structure_from_learned_potential": {"lattice_angstrom": [[9.567, 5.524, 0.0], [-9.567, 5.524, 0.0], [0.0, 0.0, 44.299]], "sites_fractional": [["Ga", 0.0029, 0.5043, 0.6322], ["Ga", 0.1716, 0.8403, 0.6334], ["Ga", 0.0053, 0.0048, 0.6317], ["Ga", 0.1722, 0.3389, 0.6353], ["Ga", 0.3344, 0.6718, 0.6318], ["Ga", 0.3386, 0.1715, 0.6325], ["Ga", 0.5015, 0.5039, 0.6332], ["Ga", 0.6719, 0.839, 0.6311], ["Ga", 0.5022, 0.0015, 0.636], ["Ga", 0.6712, 0.3445, 0.6358], ["Ga", 0.8421, 0.6731, 0.6348], ["Ga", 0.8392, 0.1734, 0.6329], ["N", 0.1678, 0.6719, 0.6187], ["N", 0.3407, 0.0052, 0.6191], ["N", 0.1708, 0.1733, 0.6192], ["N", 0.3346, 0.5035, 0.6185], ["N", 0.5033, 0.838, 0.6189], ["N", 0.5052, 0.3399, 0.6189], ["N", 0.6721, 0.6699, 0.62], ["N", 0.839, 0.0076, 0.6177], ["N", 0.6689, 0.1723, 0.6218], ["N", 0.8375, 0.5057, 0.6187], ["N", 0.0038, 0.8382, 0.6183], ["N", 0.0063, 0.3378, 0.619], ["Ga", 0.1664, 0.6674, 0.5747], ["Ga", 0.3346, 0.0005, 0.5751], ["Ga", 0.1673, 0.1682, 0.5749], ["Ga", 0.333, 0.4997, 0.5748], ["Ga", 0.5002, 0.8344, 0.5748], ["Ga", 0.5012, 0.3344, 0.575], ["Ga", 0.6678, 0.6665, 0.5752], ["Ga", 0.8345, 0.0015, 0.5742], ["Ga", 0.6664, 0.1675, 0.5761], ["Ga", 0.8334, 0.5006, 0.575], ["Ga", 0.0002, 0.8334, 0.5747], ["Ga", 0.0014, 0.3338, 0.5749], ["N", 0.0, 0.5, 0.5603], ["N", 0.1667, 0.8333, 0.5603], ["N", 0.0, 0.0, 0.5603], ["N", 0.1667, 0.3333, 0.5603], ["N", 0.3333, 0.6667, 0.5603], ["N", 0.3333, 0.1667, 0.5603], ["N", 0.5, 0.5, 0.5603], ["N", 0.6667, 0.8333, 0.5603], ["N", 0.5, 0.0, 0.5603], ["N", 0.6667, 0.3333, 0.5603], ["N", 0.8333, 0.6667, 0.5603], ["N", 0.8333, 0.1667, 0.5603], ["Ga", 0.0, 0.5, 0.5161], ["Ga", 0.1667, 0.8333, 0.5161], ["Ga", 0.0, 0.0, 0.5161], ["Ga", 0.1667, 0.3333, 0.5161], ["Ga", 0.3333, 0.6667, 0.5161], ["Ga", 0.3333, 0.1667, 0.5161], ["Ga", 0.5, 0.5, 0.5161], ["Ga", 0.6667, 0.8333, 0.5161], ["Ga", 0.5, 0.0, 0.5161], ["Ga", 0.6667, 0.3333, 0.5161], ["Ga", 0.8333, 0.6667, 0.5161], ["Ga", 0.8333, 0.1667, 0.5161], ["N", 0.1667, 0.6667, 0.5017], ["N", 0.3333, 1.0, 0.5017], ["N", 0.1667, 0.1667, 0.5017], ["N", 0.3333, 0.5, 0.5017], ["N", 0.5, 0.8333, 0.5017], ["N", 0.5, 0.3333, 0.5017], ["N", 0.6667, 0.6667, 0.5017], ["N", 0.8333, 1.0, 0.5017], ["N", 0.6667, 0.1667, 0.5017], ["N", 0.8333, 0.5, 0.5017], ["N", 0.0, 0.8333, 0.5017], ["N", 1.0, 0.3333, 0.5017], ["Ga", 0.1667, 0.6667, 0.4575], ["Ga", 0.3333, 1.0, 0.4575], ["Ga", 0.1667, 0.1667, 0.4575], ["Ga", 0.3333, 0.5, 0.4575], ["Ga", 0.5, 0.8333, 0.4575], ["Ga", 0.5, 0.3333, 0.4575], ["Ga", 0.6667, 0.6667, 0.4575], ["Ga", 0.8333, 1.0, 0.4575], ["Ga", 0.6667, 0.1667, 0.4575], ["Ga", 0.8333, 0.5, 0.4575], ["Ga", 0.0, 0.8333, 0.4575], ["Ga", 1.0, 0.3333, 0.4575], ["N", 0.0, 0.5, 0.443], ["N", 0.1667, 0.8333, 0.443], ["N", 0.0, 0.0, 0.443], ["N", 0.1667, 0.3333, 0.443], ["N", 0.3333, 0.6667, 0.443], ["N", 0.3333, 0.1667, 0.443], ["N", 0.5, 0.5, 0.443], ["N", 0.6667, 0.8333, 0.443], ["N", 0.5, 0.0, 0.443], ["N", 0.6667, 0.3333, 0.443], ["N", 0.8333, 0.6667, 0.443], ["N", 0.8333, 0.1667, 0.443], ["Ga", 0.0, 0.5, 0.3989], ["Ga", 0.1667, 0.8333, 0.3989], ["Ga", 0.0, 0.0, 0.3989], ["Ga", 0.1667, 0.3333, 0.3989], ["Ga", 0.3333, 0.6667, 0.3989], ["Ga", 0.3333, 0.1667, 0.3989], ["Ga", 0.5, 0.5, 0.3989], ["Ga", 0.6667, 0.8333, 0.3989], ["Ga", 0.5, 0.0, 0.3989], ["Ga", 0.6667, 0.3333, 0.3989], ["Ga", 0.8333, 0.6667, 0.3989], ["Ga", 0.8333, 0.1667, 0.3989], ["N", 0.1667, 0.6667, 0.3844], ["N", 0.3333, 1.0, 0.3844], ["N", 0.1667, 0.1667, 0.3844], ["N", 0.3333, 0.5, 0.3844], ["N", 0.5, 0.8333, 0.3844], ["N", 0.5, 0.3333, 0.3844], ["N", 0.6667, 0.6667, 0.3844], ["N", 0.8333, 1.0, 0.3844], ["N", 0.6667, 0.1667, 0.3844], ["N", 0.8333, 0.5, 0.3844], ["N", 0.0, 0.8333, 0.3844], ["N", 1.0, 0.3333, 0.3844], ["H", 0.3333, 1.0, 0.3614], ["H", 0.1667, 0.1667, 0.3614], ["H", 0.3333, 0.5, 0.3614], ["H", 0.5, 0.8333, 0.3614], ["H", 0.6667, 0.6667, 0.3614], ["H", 0.6667, 0.1667, 0.3614], ["H", 0.8333, 0.5, 0.3614], ["H", 0.0, 0.8333, 0.3614], ["H", 1.0, 0.3333, 0.3614], ["Ga", 0.9997, 0.4979, 0.0037], ["Ga", 0.168, 0.8313, 0.0011], ["Ga", 0.0018, 0.001, 0.0], ["Ga", 0.1651, 0.3335, 0.0006], ["Ga", 0.3342, 0.6646, 0.9998], ["Ga", 0.3331, 0.1695, 0.0009], ["Ga", 0.501, 0.4992, 0.0001], ["Ga", 0.6624, 0.8305, 0.9981], ["Ga", 0.4982, 0.9937, 0.998], ["Ga", 0.6638, 0.3278, 0.001], ["Ga", 0.834, 0.6641, 1.0], ["Ga", 0.8323, 0.167, 0.9999], ["N", 0.1688, 0.6659, 0.0156], ["N", 0.3338, 0.001, 0.0131], ["N", 0.166, 0.1676, 0.0152], ["N", 0.3334, 0.4971, 0.0142], ["N", 0.5001, 0.8311, 0.0149], ["N", 0.4997, 0.333, 0.0155], ["N", 0.669, 0.6673, 0.0137], ["N", 0.8317, 0.9975, 0.0127], ["N", 0.6627, 0.1606, 0.0142], ["N", 0.83, 0.4971, 0.015], ["N", 0.9997, 0.8325, 0.014], ["N", 0.9999, 0.3313, 0.0158], ["Ga", 0.168, 0.667, 0.0591], ["Ga", 0.3343, 0.0006, 0.058], ["Ga", 0.1667, 0.167, 0.0589], ["Ga", 0.3335, 0.4997, 0.0584], ["Ga", 0.5004, 0.8333, 0.0583], ["Ga", 0.5, 0.3336, 0.0589], ["Ga", 0.6671, 0.6672, 0.0581], ["Ga", 0.8327, 0.9993, 0.0577], ["Ga", 0.6658, 0.1652, 0.0582], ["Ga", 0.8323, 0.4997, 0.059], ["Ga", 0.9999, 0.8334, 0.0584], ["Ga", 0.0001, 0.3324, 0.0593], ["N", 0.0, 0.5, 0.0731], ["N", 0.1667, 0.8333, 0.0731], ["N", 0.0, 0.0, 0.0731], ["N", 0.1667, 0.3333, 0.0731], ["N", 0.3333, 0.6667, 0.0731], ["N", 0.3333, 0.1667, 0.0731], ["N", 0.5, 0.5, 0.0731], ["N", 0.6667, 0.8333, 0.0731], ["N", 0.5, 0.0, 0.0731], ["N", 0.6667, 0.3333, 0.0731], ["N", 0.8333, 0.6667, 0.0731], ["N", 0.8333, 0.1667, 0.0731], ["Ga", 0.0, 0.5, 0.1173], ["Ga", 0.1667, 0.8333, 0.1173], ["Ga", 0.0, 0.0, 0.1173], ["Ga", 0.1667, 0.3333, 0.1173], ["Ga", 0.3333, 0.6667, 0.1173], ["Ga", 0.3333, 0.1667, 0.1173], ["Ga", 0.5, 0.5, 0.1173], ["Ga", 0.6667, 0.8333, 0.1173], ["Ga", 0.5, 0.0, 0.1173], ["Ga", 0.6667, 0.3333, 0.1173], ["Ga", 0.8333, 0.6667, 0.1173], ["Ga", 0.8333, 0.1667, 0.1173], ["N", 0.1667, 0.6667, 0.1317], ["N", 0.3333, 1.0, 0.1317], ["N", 0.1667, 0.1667, 0.1317], ["N", 0.3333, 0.5, 0.1317], ["N", 0.5, 0.8333, 0.1317], ["N", 0.5, 0.3333, 0.1317], ["N", 0.6667, 0.6667, 0.1317], ["N", 0.8333, 1.0, 0.1317], ["N", 0.6667, 0.1667, 0.1317], ["N", 0.8333, 0.5, 0.1317], ["N", 0.0, 0.8333, 0.1317], ["N", 1.0, 0.3333, 0.1317], ["Ga", 0.1667, 0.6667, 0.1759], ["Ga", 0.3333, 1.0, 0.1759], ["Ga", 0.1667, 0.1667, 0.1759], ["Ga", 0.3333, 0.5, 0.1759], ["Ga", 0.5, 0.8333, 0.1759], ["Ga", 0.5, 0.3333, 0.1759], ["Ga", 0.6667, 0.6667, 0.1759], ["Ga", 0.8333, 1.0, 0.1759], ["Ga", 0.6667, 0.1667, 0.1759], ["Ga", 0.8333, 0.5, 0.1759], ["Ga", 0.0, 0.8333, 0.1759], ["Ga", 1.0, 0.3333, 0.1759], ["N", 0.0, 0.5, 0.1903], ["N", 0.1667, 0.8333, 0.1903], ["N", 0.0, 0.0, 0.1903], ["N", 0.1667, 0.3333, 0.1903], ["N", 0.3333, 0.6667, 0.1903], ["N", 0.3333, 0.1667, 0.1903], ["N", 0.5, 0.5, 0.1903], ["N", 0.6667, 0.8333, 0.1903], ["N", 0.5, 0.0, 0.1903], ["N", 0.6667, 0.3333, 0.1903], ["N", 0.8333, 0.6667, 0.1903], ["N", 0.8333, 0.1667, 0.1903], ["Ga", 0.0, 0.5, 0.2345], ["Ga", 0.1667, 0.8333, 0.2345], ["Ga", 0.0, 0.0, 0.2345], ["Ga", 0.1667, 0.3333, 0.2345], ["Ga", 0.3333, 0.6667, 0.2345], ["Ga", 0.3333, 0.1667, 0.2345], ["Ga", 0.5, 0.5, 0.2345], ["Ga", 0.6667, 0.8333, 0.2345], ["Ga", 0.5, 0.0, 0.2345], ["Ga", 0.6667, 0.3333, 0.2345], ["Ga", 0.8333, 0.6667, 0.2345], ["Ga", 0.8333, 0.1667, 0.2345], ["N", 0.1667, 0.6667, 0.249], ["N", 0.3333, 1.0, 0.249], ["N", 0.1667, 0.1667, 0.249], ["N", 0.3333, 0.5, 0.249], ["N", 0.5, 0.8333, 0.249], ["N", 0.5, 0.3333, 0.249], ["N", 0.6667, 0.6667, 0.249], ["N", 0.8333, 1.0, 0.249], ["N", 0.6667, 0.1667, 0.249], ["N", 0.8333, 0.5, 0.249], ["N", 0.0, 0.8333, 0.249], ["N", 1.0, 0.3333, 0.249], ["H", 0.3333, 1.0, 0.272], ["H", 0.1667, 0.1667, 0.272], ["H", 0.3333, 0.5, 0.272], ["H", 0.5, 0.8333, 0.272], ["H", 0.6667, 0.6667, 0.272], ["H", 0.6667, 0.1667, 0.272], ["H", 0.8333, 0.5, 0.272], ["H", 0.0, 0.8333, 0.272], ["H", 1.0, 0.3333, 0.272], ["O", 0.4265, 0.0475, 0.8574], ["O", 0.8297, 0.2362, 0.8971], ["O", 0.0104, 0.6779, 0.7279], ["Zr", 0.0518, 0.8585, 0.7045], ["O", 0.5591, 0.6647, 0.776], ["O", 0.5004, 0.9787, 0.6782], ["O", 0.5285, 0.0581, 0.7425], ["O", 0.1497, 0.7967, 0.9599], ["O", 0.6076, 0.5484, 0.8551], ["O", 0.584, 0.9542, 0.9013], ["O", 0.8467, 0.8268, 0.9058], ["Ta", 0.348, 0.5443, 0.6974], ["O", 0.7036, 0.88, 0.6715], ["O", 0.4943, 0.3667, 0.791], ["Zr", 0.167, 0.6163, 0.8751], ["O", 0.2974, 0.7566, 0.9065], ["Ta", 0.9896, 0.6571, 0.8148], ["Ta", 0.3323, 0.1419, 0.876], ["O", 0.6875, 0.396, 0.6755], ["O", 0.8007, 0.9166, 0.7733], ["O", 0.9992, 0.0028, 0.6741], ["O", 0.3226, 0.6686, 0.6734], ["Ta", 0.1665, 0.1826, 0.9348], ["O", 0.7826, 0.5099, 0.814], ["Zr", 0.2984, 0.2278, 0.7115], ["Zr", 0.8045, 0.527, 0.7061], ["O", 0.4754, 0.2724, 0.733], ["O", 0.3433, 0.3074, 0.9072], ["O", 0.011, 0.0439, 0.8043], ["Zr", 0.6744, 0.6784, 0.928], ["O", 0.6301, 0.3085, 0.9602], ["O", 0.6622, 0.3035, 0.8502], ["Ta", 0.5122, 0.1939, 0.7666], ["O", 0.4777, 0.9479, 0.9577], ["O", 0.3823, 0.6852, 0.8525], ["Zr", 0.6189, 0.1227, 0.881], ["O", 0.6612, 0.8063, 0.8246], ["O", 0.8911, 0.2206, 0.7874], ["Zr", 0.1519, 0.6479, 0.7553], ["O", 0.0115, 0.302, 0.8412], ["Ta", 0.6765, 0.7593, 0.7426], ["O", 0.893, 0.7483, 0.7913], ["Zr", 0.9784, 0.3341, 0.9318], ["O", 0.7478, 0.1224, 0.8459], ["O", 0.3563, 0.0826, 0.7896], ["O", 0.3324, 0.2108, 0.9595], ["Ta", 0.4939, 0.9097, 0.7162], ["O", 0.5081, 0.66, 0.9054], ["O", 0.3424, 0.1936, 0.6728], ["O", 0.9703, 0.5148, 0.8459], ["O", 0.0189, 0.5215, 0.9094], ["O", 0.6728, 0.2627, 0.7897], ["Ta", 0.4557, 0.8059, 0.9307], ["O", 0.1606, 0.0465, 0.9036], ["O", 0.396, 0.5098, 0.8223], ["Zr", 0.8431, 0.336, 0.8192], ["O", 0.6878, 0.95, 0.7261], ["O", 0.6424, 0.8053, 0.9564], ["O", 0.1753, 0.8648, 0.6737], ["O", 0.3134, 0.8017, 0.7317], ["Ta", 0.4648, 0.7188, 0.8128], ["Ta", 0.8481, 0.0048, 0.696], ["Ta", 0.5207, 0.3438, 0.9341], ["O", 0.4707, 0.5175, 0.6742], ["O", 0.6511, 0.4913, 0.9113], ["O", 0.9178, 0.9941, 0.8581], ["O", 0.8786, 0.6884, 0.6764], ["O", 0.3078, 0.6125, 0.7815], ["O", 0.3541, 0.4289, 0.7314], ["O", 0.0424, 0.7567, 0.8998], ["Ta", 0.0096, 0.6583, 0.9379], ["O", 0.847, 0.2051, 0.9599], ["Ta", 0.9163, 0.1642, 0.8675], ["O", 0.9675, 0.1715, 0.7268], ["Ta", 0.9878, 0.3565, 0.7035], ["O", 0.9935, 0.5194, 0.7879], ["O", 0.1833, 0.0017, 0.8511], ["Ta", 0.6005, 0.4154, 0.8298], ["O", 0.4901, 0.1854, 0.9055], ["O", 0.5298, 0.5002, 0.9588], ["O", 0.3488, 0.6619, 0.9592], ["O", 0.0448, 0.0359, 0.9592], ["Ta", 0.8532, 0.8674, 0.8133], ["Ta", 0.9772, 0.1368, 0.7711], ["O", 0.8727, 0.1814, 0.6756], ["O", 0.698, 0.6096, 0.7301], ["Zr", 0.4032, 0.514, 0.8702], ["O", 0.8689, 0.8728, 0.7214], ["O", 0.153, 0.4977, 0.7245], ["O", 0.4988, 0.7158, 0.7202], ["O", 0.146, 0.3256, 0.9573], ["O", 0.2142, 0.4665, 0.8837], ["O", 0.3957, 0.2951, 0.851], ["O", 0.9859, 0.4746, 0.6736], ["O", 0.9952, 0.5007, 0.9623], ["O", 0.8584, 0.3769, 0.7251], ["O", 0.1515, 0.7863, 0.788], ["Zr", 0.3013, 0.9297, 0.82], ["Zr", 0.3587, 0.4442, 0.7782], ["O", 0.1828, 0.3623, 0.679], ["O", 0.8518, 0.6598, 0.9562], ["O", 0.1668, 0.0425, 0.727], ["O", 0.0356, 0.2003, 0.9061], ["O", 0.162, 0.7514, 0.8423], ["Ta", 0.999, 0.8846, 0.8801], ["O", 0.9239, 0.7711, 0.8449], ["O", 0.4438, 0.8763, 0.8081], ["O", 0.167, 0.2758, 0.7744]]}, "structure_after_r2scan": {"lattice_angstrom": [[9.567, 5.524, 0.0], [-9.567, 5.524, 0.0], [0.0, 0.0, 44.299]], "sites_fractional": [["Ga", 0.9996, 0.501, 0.6328], ["Ga", 0.1695, 0.8384, 0.6334], ["Ga", 0.0024, 0.0016, 0.6319], ["Ga", 0.1683, 0.3374, 0.6336], ["Ga", 0.3364, 0.6724, 0.6335], ["Ga", 0.3358, 0.1693, 0.6325], ["Ga", 0.499, 0.5001, 0.6329], ["Ga", 0.6695, 0.8372, 0.631], ["Ga", 0.5006, 0.0002, 0.6351], ["Ga", 0.6688, 0.3413, 0.6354], ["Ga", 0.8399, 0.6701, 0.6351], ["Ga", 0.8369, 0.1698, 0.6328], ["N", 0.1679, 0.6689, 0.6198], ["N", 0.338, 0.0034, 0.6189], ["N", 0.1679, 0.1709, 0.6191], ["N", 0.3335, 0.504, 0.6186], ["N", 0.5015, 0.8363, 0.6185], ["N", 0.5024, 0.3367, 0.6186], ["N", 0.6697, 0.6675, 0.6203], ["N", 0.8372, 0.0048, 0.6176], ["N", 0.6679, 0.1705, 0.6213], ["N", 0.8357, 0.5038, 0.6187], ["N", 0.0017, 0.8356, 0.6183], ["N", 0.0021, 0.3356, 0.6185], ["Ga", 0.1668, 0.6669, 0.5753], ["Ga", 0.3342, 0.0004, 0.5751], ["Ga", 0.1668, 0.1676, 0.5749], ["Ga", 0.3331, 0.5005, 0.5748], ["Ga", 0.4996, 0.8339, 0.5747], ["Ga", 0.5008, 0.3339, 0.5749], ["Ga", 0.6676, 0.6663, 0.5753], ["Ga", 0.8343, 0.0012, 0.5742], ["Ga", 0.6664, 0.1673, 0.5759], ["Ga", 0.8333, 0.5006, 0.5751], ["Ga", 0.9998, 0.833, 0.5748], ["Ga", 0.0005, 0.3336, 0.5747], ["N", 0.0, 0.5, 0.5603], ["N", 0.1667, 0.8333, 0.5603], ["N", 0.0, 0.0, 0.5603], ["N", 0.1667, 0.3333, 0.5603], ["N", 0.3333, 0.6667, 0.5603], ["N", 0.3333, 0.1667, 0.5603], ["N", 0.5, 0.5, 0.5603], ["N", 0.6667, 0.8333, 0.5603], ["N", 0.5, 0.0, 0.5603], ["N", 0.6667, 0.3333, 0.5603], ["N", 0.8333, 0.6667, 0.5603], ["N", 0.8333, 0.1667, 0.5603], ["Ga", 0.0, 0.5, 0.5161], ["Ga", 0.1667, 0.8333, 0.5161], ["Ga", 0.0, 0.0, 0.5161], ["Ga", 0.1667, 0.3333, 0.5161], ["Ga", 0.3333, 0.6667, 0.5161], ["Ga", 0.3333, 0.1667, 0.5161], ["Ga", 0.5, 0.5, 0.5161], ["Ga", 0.6667, 0.8333, 0.5161], ["Ga", 0.5, 0.0, 0.5161], ["Ga", 0.6667, 0.3333, 0.5161], ["Ga", 0.8333, 0.6667, 0.5161], ["Ga", 0.8333, 0.1667, 0.5161], ["N", 0.1667, 0.6667, 0.5017], ["N", 0.3333, 1.0, 0.5017], ["N", 0.1667, 0.1667, 0.5017], ["N", 0.3333, 0.5, 0.5017], ["N", 0.5, 0.8333, 0.5017], ["N", 0.5, 0.3333, 0.5017], ["N", 0.6667, 0.6667, 0.5017], ["N", 0.8333, 1.0, 0.5017], ["N", 0.6667, 0.1667, 0.5017], ["N", 0.8333, 0.5, 0.5017], ["N", 0.0, 0.8333, 0.5017], ["N", 1.0, 0.3333, 0.5017], ["Ga", 0.1667, 0.6667, 0.4575], ["Ga", 0.3333, 1.0, 0.4575], ["Ga", 0.1667, 0.1667, 0.4575], ["Ga", 0.3333, 0.5, 0.4575], ["Ga", 0.5, 0.8333, 0.4575], ["Ga", 0.5, 0.3333, 0.4575], ["Ga", 0.6667, 0.6667, 0.4575], ["Ga", 0.8333, 1.0, 0.4575], ["Ga", 0.6667, 0.1667, 0.4575], ["Ga", 0.8333, 0.5, 0.4575], ["Ga", 0.0, 0.8333, 0.4575], ["Ga", 1.0, 0.3333, 0.4575], ["N", 0.0, 0.5, 0.443], ["N", 0.1667, 0.8333, 0.443], ["N", 0.0, 0.0, 0.443], ["N", 0.1667, 0.3333, 0.443], ["N", 0.3333, 0.6667, 0.443], ["N", 0.3333, 0.1667, 0.443], ["N", 0.5, 0.5, 0.443], ["N", 0.6667, 0.8333, 0.443], ["N", 0.5, 0.0, 0.443], ["N", 0.6667, 0.3333, 0.443], ["N", 0.8333, 0.6667, 0.443], ["N", 0.8333, 0.1667, 0.443], ["Ga", 0.0, 0.5, 0.3989], ["Ga", 0.1667, 0.8333, 0.3989], ["Ga", 0.0, 0.0, 0.3989], ["Ga", 0.1667, 0.3333, 0.3989], ["Ga", 0.3333, 0.6667, 0.3989], ["Ga", 0.3333, 0.1667, 0.3989], ["Ga", 0.5, 0.5, 0.3989], ["Ga", 0.6667, 0.8333, 0.3989], ["Ga", 0.5, 0.0, 0.3989], ["Ga", 0.6667, 0.3333, 0.3989], ["Ga", 0.8333, 0.6667, 0.3989], ["Ga", 0.8333, 0.1667, 0.3989], ["N", 0.1667, 0.6667, 0.3844], ["N", 0.3333, 1.0, 0.3844], ["N", 0.1667, 0.1667, 0.3844], ["N", 0.3333, 0.5, 0.3844], ["N", 0.5, 0.8333, 0.3844], ["N", 0.5, 0.3333, 0.3844], ["N", 0.6667, 0.6667, 0.3844], ["N", 0.8333, 1.0, 0.3844], ["N", 0.6667, 0.1667, 0.3844], ["N", 0.8333, 0.5, 0.3844], ["N", 0.0, 0.8333, 0.3844], ["N", 1.0, 0.3333, 0.3844], ["H", 0.3333, 1.0, 0.3614], ["H", 0.1667, 0.1667, 0.3614], ["H", 0.3333, 0.5, 0.3614], ["H", 0.5, 0.8333, 0.3614], ["H", 0.6667, 0.6667, 0.3614], ["H", 0.6667, 0.1667, 0.3614], ["H", 0.8333, 0.5, 0.3614], ["H", 0.0, 0.8333, 0.3614], ["H", 1.0, 0.3333, 0.3614], ["Ga", 0.9989, 0.4969, 0.0035], ["Ga", 0.166, 0.8292, 0.0007], ["Ga", 0.0003, 0.9991, 0.0001], ["Ga", 0.1635, 0.3319, 0.0003], ["Ga", 0.3333, 0.663, 0.9996], ["Ga", 0.3314, 0.1678, 0.0008], ["Ga", 0.4994, 0.4971, 1.0], ["Ga", 0.6612, 0.8291, 0.998], ["Ga", 0.4962, 0.9914, 0.9976], ["Ga", 0.6622, 0.3261, 0.0006], ["Ga", 0.8323, 0.6623, 0.9998], ["Ga", 0.8305, 0.1655, 0.9998], ["N", 0.1679, 0.6647, 0.0154], ["N", 0.332, 0.9992, 0.0129], ["N", 0.1647, 0.1664, 0.0151], ["N", 0.3322, 0.4953, 0.0141], ["N", 0.4989, 0.8296, 0.0148], ["N", 0.4985, 0.3314, 0.0153], ["N", 0.6675, 0.6654, 0.0136], ["N", 0.8306, 0.9964, 0.0127], ["N", 0.6608, 0.159, 0.014], ["N", 0.8287, 0.4954, 0.0148], ["N", 0.9982, 0.8306, 0.0139], ["N", 0.9988, 0.3302, 0.0156], ["Ga", 0.1679, 0.6669, 0.059], ["Ga", 0.3341, 0.0002, 0.0579], ["Ga", 0.1666, 0.1671, 0.0588], ["Ga", 0.3332, 0.4994, 0.0583], ["Ga", 0.5002, 0.8332, 0.0582], ["Ga", 0.4999, 0.3334, 0.0588], ["Ga", 0.6669, 0.667, 0.058], ["Ga", 0.8324, 0.9991, 0.0577], ["Ga", 0.6654, 0.165, 0.0581], ["Ga", 0.832, 0.4994, 0.0589], ["Ga", 0.9996, 0.833, 0.0584], ["Ga", 0.0001, 0.3324, 0.0592], ["N", 0.0, 0.5, 0.0731], ["N", 0.1667, 0.8333, 0.0731], ["N", 0.0, 0.0, 0.0731], ["N", 0.1667, 0.3333, 0.0731], ["N", 0.3333, 0.6667, 0.0731], ["N", 0.3333, 0.1667, 0.0731], ["N", 0.5, 0.5, 0.0731], ["N", 0.6667, 0.8333, 0.0731], ["N", 0.5, 0.0, 0.0731], ["N", 0.6667, 0.3333, 0.0731], ["N", 0.8333, 0.6667, 0.0731], ["N", 0.8333, 0.1667, 0.0731], ["Ga", 0.0, 0.5, 0.1173], ["Ga", 0.1667, 0.8333, 0.1173], ["Ga", 0.0, 0.0, 0.1173], ["Ga", 0.1667, 0.3333, 0.1173], ["Ga", 0.3333, 0.6667, 0.1173], ["Ga", 0.3333, 0.1667, 0.1173], ["Ga", 0.5, 0.5, 0.1173], ["Ga", 0.6667, 0.8333, 0.1173], ["Ga", 0.5, 0.0, 0.1173], ["Ga", 0.6667, 0.3333, 0.1173], ["Ga", 0.8333, 0.6667, 0.1173], ["Ga", 0.8333, 0.1667, 0.1173], ["N", 0.1667, 0.6667, 0.1317], ["N", 0.3333, 1.0, 0.1317], ["N", 0.1667, 0.1667, 0.1317], ["N", 0.3333, 0.5, 0.1317], ["N", 0.5, 0.8333, 0.1317], ["N", 0.5, 0.3333, 0.1317], ["N", 0.6667, 0.6667, 0.1317], ["N", 0.8333, 1.0, 0.1317], ["N", 0.6667, 0.1667, 0.1317], ["N", 0.8333, 0.5, 0.1317], ["N", 0.0, 0.8333, 0.1317], ["N", 1.0, 0.3333, 0.1317], ["Ga", 0.1667, 0.6667, 0.1759], ["Ga", 0.3333, 1.0, 0.1759], ["Ga", 0.1667, 0.1667, 0.1759], ["Ga", 0.3333, 0.5, 0.1759], ["Ga", 0.5, 0.8333, 0.1759], ["Ga", 0.5, 0.3333, 0.1759], ["Ga", 0.6667, 0.6667, 0.1759], ["Ga", 0.8333, 1.0, 0.1759], ["Ga", 0.6667, 0.1667, 0.1759], ["Ga", 0.8333, 0.5, 0.1759], ["Ga", 0.0, 0.8333, 0.1759], ["Ga", 1.0, 0.3333, 0.1759], ["N", 0.0, 0.5, 0.1903], ["N", 0.1667, 0.8333, 0.1903], ["N", 0.0, 0.0, 0.1903], ["N", 0.1667, 0.3333, 0.1903], ["N", 0.3333, 0.6667, 0.1903], ["N", 0.3333, 0.1667, 0.1903], ["N", 0.5, 0.5, 0.1903], ["N", 0.6667, 0.8333, 0.1903], ["N", 0.5, 0.0, 0.1903], ["N", 0.6667, 0.3333, 0.1903], ["N", 0.8333, 0.6667, 0.1903], ["N", 0.8333, 0.1667, 0.1903], ["Ga", 0.0, 0.5, 0.2345], ["Ga", 0.1667, 0.8333, 0.2345], ["Ga", 0.0, 0.0, 0.2345], ["Ga", 0.1667, 0.3333, 0.2345], ["Ga", 0.3333, 0.6667, 0.2345], ["Ga", 0.3333, 0.1667, 0.2345], ["Ga", 0.5, 0.5, 0.2345], ["Ga", 0.6667, 0.8333, 0.2345], ["Ga", 0.5, 0.0, 0.2345], ["Ga", 0.6667, 0.3333, 0.2345], ["Ga", 0.8333, 0.6667, 0.2345], ["Ga", 0.8333, 0.1667, 0.2345], ["N", 0.1667, 0.6667, 0.249], ["N", 0.3333, 1.0, 0.249], ["N", 0.1667, 0.1667, 0.249], ["N", 0.3333, 0.5, 0.249], ["N", 0.5, 0.8333, 0.249], ["N", 0.5, 0.3333, 0.249], ["N", 0.6667, 0.6667, 0.249], ["N", 0.8333, 1.0, 0.249], ["N", 0.6667, 0.1667, 0.249], ["N", 0.8333, 0.5, 0.249], ["N", 0.0, 0.8333, 0.249], ["N", 1.0, 0.3333, 0.249], ["H", 0.3333, 1.0, 0.272], ["H", 0.1667, 0.1667, 0.272], ["H", 0.3333, 0.5, 0.272], ["H", 0.5, 0.8333, 0.272], ["H", 0.6667, 0.6667, 0.272], ["H", 0.6667, 0.1667, 0.272], ["H", 0.8333, 0.5, 0.272], ["H", 0.0, 0.8333, 0.272], ["H", 1.0, 0.3333, 0.272], ["O", 0.4161, 0.0364, 0.8576], ["O", 0.821, 0.2274, 0.8972], ["O", 0.003, 0.6648, 0.7274], ["Zr", 0.0447, 0.8451, 0.7047], ["O", 0.5514, 0.6551, 0.7773], ["O", 0.494, 0.973, 0.6766], ["O", 0.5216, 0.0121, 0.7399], ["O", 0.1414, 0.7911, 0.9596], ["O", 0.5962, 0.5421, 0.8526], ["O", 0.575, 0.9453, 0.901], ["O", 0.8406, 0.8154, 0.9059], ["Ta", 0.3363, 0.5189, 0.6977], ["O", 0.6901, 0.8737, 0.6715], ["O", 0.4848, 0.3714, 0.7924], ["Zr", 0.1553, 0.6105, 0.875], ["O", 0.2873, 0.7487, 0.907], ["Ta", 0.9801, 0.6455, 0.8138], ["Ta", 0.3246, 0.134, 0.8761], ["O", 0.6783, 0.3857, 0.6753], ["O", 0.7935, 0.9065, 0.7739], ["O", 0.9868, 0.9884, 0.674], ["O", 0.351, 0.6811, 0.6761], ["Ta", 0.1601, 0.1762, 0.9349], ["O", 0.7743, 0.4931, 0.8129], ["Zr", 0.3194, 0.2103, 0.7142], ["Zr", 0.7972, 0.5135, 0.7062], ["O", 0.5014, 0.2559, 0.7333], ["O", 0.3346, 0.2972, 0.9069], ["O", 0.0057, 0.0306, 0.8041], ["Zr", 0.6661, 0.6714, 0.9283], ["O", 0.6269, 0.306, 0.9597], ["O", 0.6536, 0.2888, 0.8488], ["Ta", 0.5197, 0.1492, 0.7635], ["O", 0.4711, 0.942, 0.9575], ["O", 0.3816, 0.6868, 0.8534], ["Zr", 0.61, 0.1136, 0.8804], ["O", 0.6534, 0.8026, 0.8247], ["O", 0.8879, 0.2088, 0.7885], ["Zr", 0.1477, 0.6383, 0.7552], ["O", 0.0045, 0.2913, 0.8422], ["Ta", 0.6726, 0.7465, 0.7439], ["O", 0.8799, 0.7345, 0.7918], ["Zr", 0.9712, 0.3279, 0.9314], ["O", 0.7404, 0.11, 0.8461], ["O", 0.3589, 0.0699, 0.7867], ["O", 0.3275, 0.2045, 0.9592], ["Ta", 0.4765, 0.8634, 0.7098], ["O", 0.5009, 0.656, 0.9058], ["O", 0.3339, 0.1851, 0.6729], ["O", 0.9626, 0.5054, 0.8457], ["O", 0.0064, 0.5122, 0.9089], ["O", 0.6704, 0.2412, 0.7886], ["Ta", 0.4472, 0.7994, 0.9304], ["O", 0.1524, 0.0381, 0.9035], ["O", 0.3721, 0.5032, 0.8227], ["Zr", 0.835, 0.3245, 0.8198], ["O", 0.6755, 0.922, 0.7254], ["O", 0.6392, 0.8012, 0.9565], ["O", 0.1694, 0.8556, 0.6737], ["O", 0.3018, 0.7819, 0.7285], ["Ta", 0.4574, 0.7157, 0.8132], ["Ta", 0.8396, 0.9931, 0.6967], ["Ta", 0.5139, 0.337, 0.9338], ["O", 0.4578, 0.4955, 0.6738], ["O", 0.6394, 0.4849, 0.9102], ["O", 0.9111, 0.9834, 0.858], ["O", 0.8713, 0.6785, 0.6766], ["O", 0.3024, 0.6101, 0.7803], ["O", 0.3464, 0.4035, 0.7304], ["O", 0.04, 0.7484, 0.8988], ["Ta", 0.0024, 0.6519, 0.9377], ["O", 0.8421, 0.1995, 0.9597], ["Ta", 0.9074, 0.1532, 0.868], ["O", 0.9538, 0.1588, 0.7269], ["Ta", 0.979, 0.3448, 0.7032], ["O", 0.988, 0.5097, 0.7874], ["O", 0.1756, 0.993, 0.8506], ["Ta", 0.5908, 0.4052, 0.829], ["O", 0.4852, 0.1801, 0.9051], ["O", 0.5231, 0.4941, 0.9585], ["O", 0.3436, 0.6549, 0.9591], ["O", 0.04, 0.0288, 0.9592], ["Ta", 0.8451, 0.8576, 0.8142], ["Ta", 0.9729, 0.1262, 0.7714], ["O", 0.8681, 0.1715, 0.6752], ["O", 0.6939, 0.5977, 0.7306], ["Zr", 0.3952, 0.5125, 0.87], ["O", 0.8662, 0.8639, 0.7219], ["O", 0.1464, 0.4824, 0.7244], ["O", 0.4901, 0.6862, 0.7211], ["O", 0.1415, 0.3201, 0.9571], ["O", 0.2059, 0.4625, 0.8832], ["O", 0.3892, 0.284, 0.8505], ["O", 0.9739, 0.4659, 0.674], ["O", 0.9918, 0.497, 0.962], ["O", 0.8482, 0.3622, 0.7249], ["O", 0.1413, 0.7776, 0.7869], ["Zr", 0.2901, 0.9242, 0.8195], ["Zr", 0.3517, 0.4393, 0.7789], ["O", 0.1699, 0.3674, 0.6762], ["O", 0.8447, 0.6533, 0.9561], ["O", 0.1696, 0.0295, 0.7272], ["O", 0.0283, 0.1929, 0.9064], ["O", 0.1547, 0.741, 0.8407], ["Ta", 0.9928, 0.8753, 0.8801], ["O", 0.9173, 0.7611, 0.845], ["O", 0.4346, 0.8711, 0.8079], ["O", 0.1603, 0.2682, 0.7742]]}, "definitions": "The barrier for holes is the channel's valence edge less the insulator's, and that for electrons is the insulator's conduction edge less the channel's. By our own rule, the glass's valence edge passes over one filled level for every 20 anions, which in oxides usually puts it 0.2 to 0.7 eV under the highest, and with nitrogen can put it further. Its conduction edge passes over up to as many empty levels that are spread over fewer than ten atoms.", "run_times": ["r²SCAN and HSE06 on the channel's crystal (4 atoms): 11 s on 16 vCPUs (Intel Xeon).", "melt, quench and vibrations of the glass with PET-MAD, 6 runs (99 atoms): 1,758 to 2,033 s each on 4 vCPUs (AMD EPYC).", "r²SCAN relaxation of the glass in the DFT code, 6 runs (99 atoms): 160 to 727 s each on 16 vCPUs (AMD EPYC, Intel Xeon).", "levels of the glass in the DFT code, once with HSE06 and twice with dielectric-dependent PBE0, 6 runs (99 atoms): 276 to 419 s each on 16 vCPUs (AMD EPYC, Intel Xeon).", "melt and quench of the insulator on the channel with PET-MAD, 10 runs (276 atoms): 641 to 2,430 s each on 16 vCPUs (AMD EPYC, Intel Xeon).", "r²SCAN relaxation of the stack in the DFT code, 10 runs (366 atoms): 401 to 591 s each on 16 vCPUs (AMD EPYC, Intel Xeon)."]}